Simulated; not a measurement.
{"formula": "FrGaH3", "space_group": "C2/m", "property": "spin–orbit splittings at the band edges", "method": {"name": "r²SCAN with spin–orbit coupling", "program": "dft", "known_error": "In our tests on 11 semiconductors with no atom heavier than tellurium, r²SCAN's split-off energies were typically 5% under the measured ones (in Carrier and Wei, arXiv:cond-mat/0403409), while its gaps are usually too narrow, and its spin splittings have had only one test against measurement (Sakano et al., arXiv:1205.3005)."}, "notes": ["The bands, and so the gap, were made self-consistent with spin–orbit coupling, with no atom moved.", "The crystal has an inversion, which with time reversal keeps every level twofold, so no band's spins are split.", "Coordinates of k are in the reciprocal axes of the conventional cell.", "The remaining notes are on the crystal's structure and ground state.", "Nearly all the compounds of Fr from which the hull is built are copies of like elements' compounds, so a missing competing phase is likelier than usual.", "The gap in r²SCAN is typically 20 to 30% too narrow, by our tests."], "structure": {"cell": {"a": 12.854, "b": 6.144, "c": 5.316, "beta": 98.49}, "sites": [["Fr", "4i", 0.1472, 0, 0.2905], ["Ga", "4i", 0.4175, 0, 0.0884], ["H", "4i", 0.3148, 0, 0.8701], ["H", "8j", 0.1016, 0.2895, 0.7449]], "relaxed_in": "r²SCAN", "starting_structure": "a guess, made by putting other elements into another crystal's structure, with its cell estimated from like compounds, by learned potentials and a fit to DFT's volumes"}, "values": {"r²SCAN_gap_without_the_coupling_eV": 3.38, "r²SCAN_gap_with_the_coupling_eV": 3.38, "valence_top_at": "zone-boundary point k = (1, 0, 0)", "conduction_bottom_at": "near k = (0.6, 0, −0.17)", "valence_spin_splitting_meV": 0, "valence_spin_splitting_coefficient_α_eV_Å": 0, "conduction_spin_splitting_meV": 0, "conduction_spin_splitting_coefficient_α_eV_Å": 0}, "ground_state": {"method": "r²SCAN", "program": "dft", "energy_above_hull_meV_per_atom": 0, "magnetic_order": "none"}, "notes_on_the_results": {"notes": ["Without the coupling, neither edge is a threefold level that lies clear of the other bands, so no split-off energy is given.", "The remaining notes are on the crystal's structure and ground state.", "The crystal's relaxation began in space group P-1 with 10 atoms in the primitive cell, and ended within 0.03 Å of the higher symmetry of space group C2/m."]}, "run_times": {"this_property": ["r²SCAN+SOC single point with band energies (10 atoms, 48 k-points, with a search for the band edges over many further k-points): 65 s on 16 vCPUs (AMD EPYC)."]}}